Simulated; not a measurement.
{"formula": "YSF", "space_group": "P4/nmm", "property": "point defect", "of": {"defect": "S on F's site"}, "method": {"name": "HSE06 supercell at one k-point, with the atoms held where r²SCAN left them after a search in PBEsol, and corrected for its size", "program": "VASP 6.6.1, with our DFT code for the band gap and the permittivities, our DFT code for the step to the valence-band top, and pydefect 0.10.1 for the correction", "known_error": "This sort of defect wasn't checked systematically, but donors' levels deeper than 0.1 eV were 0.3 eV from measured ones on average, and anion vacancies' 0.5 eV. Any check of this hybrid's levels against measurement, here or in the notes, used r²SCAN's step from the supercell's highest filled level to the valence-band top. None was repeated with the hybrid's own step, which is used here. That step is calculated in our DFT code, and is taken to be the same in VASP."}, "notes": ["Charges from +1 to −1 were calculated, in a supercell of 48 atoms whose images lie 10.2 Å apart. There, at one mean-value k-point, away from Γ, VASP relaxed nine defect structures with PBEsol, and then, with r²SCAN, the best at each charge that the defect held. A relaxation stops, often at its first step in the second functional, once it is predicted to gain under 4 meV more in the first or 8 meV in the second, and that gain is counted. One that runs out of steps may have up to 50 meV left. The size correction (after Kumagai and Oba) uses a static permittivity of 14.4 to 16.1 by axis.", "Only the nearest neighbours are listed, so longer bonds may be left out.", "The remaining notes are on the crystal's structure and ground state.", "The gap in r²SCAN is typically 20 to 30% too narrow, by our tests."], "caution": "The crystal's structure or ground state is in some doubt; see the notes after the results.", "structure": {"origin_choice": 2, "cell": {"a": 3.777, "c": 6.822}, "sites": [["Y", "2c", 0.25, 0.25, 0.227], ["S", "2c", 0.25, 0.25, 0.6457], ["F", "2a", 0.75, 0.25, 0]], "relaxed_in": "r²SCAN", "starting_structure": "a calculated one from the Materials Project"}, "values": {"host_band_gap_eV": 2.28, "stable_charges": [1, -1], "transition_levels": [{"charges": "+1/-1", "above_valence_band_eV": 0.99, "below_conduction_band_eV": 1.29}]}, "ground_state": {"method": "r²SCAN", "program": "our DFT code", "energy_above_hull_meV_per_atom": 0, "magnetic_order": "none"}, "notes_on_the_results": {"notes": ["VASP then ran HSE06 on four of the defect's structures and on the perfect cell, with the atoms held. Those are the states that were stable in r²SCAN or might become so, and the hybrid hasn't tested any other charge. The valence-band top is the perfect cell's highest level, moved by HSE06's own step from its k-point to the true top, and the gap of 2.3 eV is HSE06's by our DFT code. The step from the perfect cell's highest filled level to the valence-band top is 0.21 eV, by two HSE06 runs in our DFT code on r²SCAN's structures: the perfect supercell at its one k-point, and the crystal's own cell on a k-mesh. Having only one k-point shifts that level, usually downwards through the exact exchange, and counting the step from it cancels that error.", "As the Fermi level rises through the gap, the defect's charge goes from +1 to −1. (+1/−1) lies 0.99 eV above the valence-band top and 1.29 eV below the conduction-band bottom. It takes more than one electron at once (negative U), and there the charge 0 lies 0.33 eV higher.", "Counting from the valence-band top, the study from r²SCAN's energies, in the same gap, has (+1/−1) at 0.97 eV.", "At a charge of −1, it has 4 Y at 2.57 Å, 4 F at 2.84 Å and 1 S at 3.14 Å, where F had 4 Y at 2.44 Å, 4 F at 2.67 Å and 1 S at 3.07 Å. At a charge of +1, it has 1 S at 2.11 Å, 3 Y at 2.62 Å and 2 F at 2.66 Å, where F had 4 Y at 2.44 Å and 4 F at 2.67 Å (of which 1 Y is now 3.20 Å away and 2 F are now 3.08 Å away), and lies 0.6 Å off the site.", "The remaining notes are on the crystal's structure and ground state.", "Only estimates put some other structures of this formula higher, so one may still be lower. They rest partly on a stored DFT result in our DFT code's r²SCAN, and partly on a structure that a learned potential relaxed, and DFT didn't."]}, "run_times": {"this_property": ["Our DFT code, r²SCAN single point (6 atoms, 100 k-points): 4 s on 4 vCPUs (AMD EPYC).", "Our DFT code, HSE06 single point (6 atoms, 108 k-points): 10 s on 16 vCPUs (AMD EPYC).", "Our DFT code, r²SCAN single point with band energies (6 atoms, 216 k-points, bands at 4 k-points): 6 s on 4 vCPUs (AMD EPYC).", "Our DFT code, r²SCAN DFPT Γ-point phonons, permittivity and Born charges with their ground state (6 atoms, 150 k-points, further k-points of its own for the field's response): 30 s on 4 vCPUs (AMD EPYC).", "pydefect, finite-size charge corrections, 16 runs: 2 to 4 s each on 4 vCPUs (AMD EPYC), summing to 40 s.", "Our DFT code, HSE06 single point of the perfect supercell for the step to the valence-band top (48 atoms, 1 k-point): 30 s on 16 vCPUs (Intel Xeon).", "Our DFT code, HSE06 single point with band edges for the step to the valence-band top (6 atoms, 196 k-points): 25 s on 16 vCPUs (Intel Xeon).", "Its runs, timed or not, include those on the perfect crystal, and the semilocal search for the defect's structures."]}}